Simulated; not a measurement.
{"formula": "La5Ru3Ga2", "space_group": "I2_13", "property": "electron–phonon coupling and superconductivity", "method": {"name": "Harmonic phonons and their coupling to the electrons by linear response in r²SCAN, without spin–orbit coupling, and then the isotropic Eliashberg equations, with an assumed μ* of 0.13, the conventional value (arXiv:cond-mat/9604124), which we take at the phonons' root mean square energy", "program": "dft", "known_error": "In our tests on 39 superconductors it gave 0.3 to 5.5 times the measured transition temperature, and typically 1.3 times, on 20 its λ was typically 1.5 times the value inferred from experiment, and a few metals that hardly superconduct, or don't, got transitions of up to 12 K."}, "notes": ["The mesh of phonons stands for a supercell 17 Å wide. The electrons' smearing of 0.4 eV, with which the phonons were calculated, can hide a weak charge-density wave. For the sums over the Fermi surface, the phonons and their coupling were interpolated onto a much denser mesh.", "Our own script gets the gap at 0 K, which is Δ and not 2Δ, from the isotropic transition by Mitrović's fit, the coherence length from that gap, and the penetration depth from λ and the plasma energy, as means over directions for a crystal without defects."], "values": {"electron_phonon_coupling_lambda": 0.77, "lambda_by_the_element_that_moves": {"La": 0.44, "Ru": 0.25, "Ga": 0.09}, "three_lowest_branches_share_of_lambda_percent": 10, "most_strongly_coupled_share_of_the_zone_that_gives_half_of_lambda_percent": 49, "superconducting_temperature_K": 3.5, "superconducting_temperature_at_other_mu_star_K": {"0.10": 4.6, "0.16": 2.6}, "superconducting_temperature_anisotropic_K": 3.7, "superconducting_temperature_by_mcmillans_formula_K": 3.8, "superconducting_temperature_by_allen_and_dynes_formula_K": 3.9, "superconducting_gap_meV": 0.56, "gap_spread_percent": 21, "london_penetration_depth_nm": 130, "coherence_length_nm": 50, "sommerfeld_coefficient_with_phonon_enhancement_mJ_per_K2_per_mol_of_formula_units": 29, "states_of_both_spins_at_fermi_level_per_eV_per_atom": 0.7, "plasma_energy_eV": 2.1, "root_mean_square_fermi_speed_1e6_m_per_s": 0.24, "coupling_weighted_logarithmic_mean_phonon_energy_meV": 9.4, "coupling_weighted_root_mean_square_phonon_energy_meV": 11, "lambda_times_mean_square_phonon_energy_meV2": 92, "phonon_energy_below_which_half_of_lambda_lies_meV": 9.4, "highest_phonon_energy_meV": 23}, "structure": {"cell": {"a": 9.902}, "sites": [["La", "8a", 0.1069, 0.1069, 0.1069], ["La", "12b", 0.442, 0, 0.25], ["Ru", "12b", 0.8684, 0, 0.25], ["Ga", "8a", 0.2928, 0.2928, 0.2928]], "relaxed_in": "r²SCAN", "starting_structure": "a calculated one from the Open Quantum Materials Database"}, "ground_state": {"method": "r²SCAN", "program": "dft", "energy_above_hull_meV_per_atom": 0, "magnetic_order": "none"}, "notes_on_the_results": {"notes": ["The anisotropic transition temperature is from equations that let the gap vary over the Fermi surface, and follow the density of states away from the Fermi level. At a quarter of that temperature, the middle 90% of the states at the Fermi level have gaps of 0.52 to 0.64 meV, a spread of 21% of their mean.", "With an eighth of the points on the mesh for the Fermi surface, λ comes out 1% lower, and the transition within 0.1 K. The full mesh's density of states is within 3% of the converged one. The phonons' own mesh wasn't refined."]}, "run_times": {"this_property": ["r²SCAN single point (20 atoms, 3×3×3 k-mesh): 21 s on 4 vCPUs (Intel Xeon).", "r²SCAN single point (20 atoms, 6×6×6 k-mesh): 29 s on 16 vCPUs (Intel Xeon).", "r²SCAN relaxation (20 atoms, 5×5×5 k-mesh, 2 steps): 11 s on 16 vCPUs (AMD EPYC).", "r²SCAN DFPT electron–phonon coupling with its ground state, Boltzmann resistivity and Eliashberg equations (20 atoms, 4×4×4 k-mesh, 2×2×2 q-mesh, 10×10×10 fine k- and q-mesh): 38 min on 60 vCPUs (Intel Xeon).", "Together these used 39 vCPU-hours."]}}